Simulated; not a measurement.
{"formula": "K4TlLa3S8", "space_group": "R-3m", "property": "spin–orbit splittings at the band edges", "method": {"name": "r²SCAN with spin–orbit coupling", "program": "dft", "known_error": "In our tests on 11 semiconductors with no atom heavier than tellurium, r²SCAN's split-off energies were typically 5% under the measured ones (in Carrier and Wei, arXiv:cond-mat/0403409), while its gaps are usually too narrow, and its spin splittings have had only one test against measurement (Sakano et al., arXiv:1205.3005)."}, "notes": ["The bands, and so the gap, were made self-consistent with spin–orbit coupling, with no atom moved.", "The crystal has an inversion, which with time reversal keeps every level twofold, so no band's spins are split.", "The remaining notes are on the crystal's structure and ground state.", "Without spin–orbit coupling, a narrow gap in r²SCAN+rVV10 of a compound of Sb, Te, Hg or Tl can be too wide as well as too narrow."], "structure": {"cell": {"a": 8.396, "c": 21.927}, "sites": [["K", "3a", 0, 0, 0], ["K", "9e", 0.5, 0, 0], ["Tl", "3b", 0, 0, 0.5], ["La", "9d", 0.5, 0, 0.5], ["S", "6c", 0, 0, 0.2376], ["S", "18h", 0.1621, 0.8379, 0.5708]], "relaxed_in": "r²SCAN+rVV10", "starting_structure": "a calculated one from the Alexandria database"}, "values": {"r²SCAN_gap_without_the_coupling_eV": 0.76, "r²SCAN_gap_with_the_coupling_eV": 0.73, "valence_top_at": "Γ", "conduction_bottom_at": "Γ", "valence_spin_splitting_meV": 0, "valence_spin_splitting_coefficient_α_eV_Å": 0, "conduction_spin_splitting_meV": 0, "conduction_spin_splitting_coefficient_α_eV_Å": 0}, "ground_state": {"method": "r²SCAN+rVV10", "program": "dft", "energy_above_hull_meV_per_atom": 47, "magnetic_order": "none"}, "notes_on_the_results": {"notes": ["Without the coupling, neither edge is a threefold level that lies clear of the other bands, so no split-off energy is given."]}, "run_times": {"this_property": ["r²SCAN single point, 2 runs (16 atoms): 12 s (3×3×3 k-mesh) and 22 s (108 k-points) on 4 vCPUs (Intel Xeon).", "r²SCAN single point with band energies (16 atoms, 4×4×4 k-mesh, bands at 50 k-points): 10 s on 16 vCPUs (Intel Xeon).", "r²SCAN single point with band energies (16 atoms, 4×4×4 k-mesh, bands at 3 k-points): 18 s on 4 vCPUs (Intel Xeon).", "r²SCAN+SOC single point with band energies (16 atoms, 50 k-points, with a search for the band edges over many further k-points): 36 s on 16 vCPUs (Intel Xeon).", "Together these used 16 vCPU-minutes."]}}